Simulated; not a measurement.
{"formula": "Ca2IrAl3", "space_group": "P6_3/mmc", "property": "optical response and colour of a metal", "method": {"name": "r²SCAN", "program": "dft", "known_error": "In our tests on 21 metals, its reflectance near 633 nm missed the measured one by 4 percentage points in the median, but by 19 to 28 in copper, TiN and AuAl₂, and in an earlier test by 38 in VN."}, "notes": ["The spectrum is that of independent particles, without local fields or spin–orbit coupling. The free electrons' damping isn't calculated, but taken as 0.1 eV. The transitions between bands are smeared by 0.1 eV, and their lifetimes, which would smooth peaks and dips, are left out.", "A reflectance is a flat surface's at normal incidence, and the colour is that of its mirror reflection in daylight. They and ε are means over polarisations. The film is free-standing and has that mean ε, and the sunlight is AM1.5G. The sphere is far smaller than the wavelength, and a value for a range is a mean over photon energy. The dip is the lowest clear local minimum from 390 to 750 nm, and its place is only rough.", "The lowest plasmon is taken as the first energy at which ε₁ rises through zero with an ε₂ under 2, or under 5 if that zero is sharp. The strongest peak of energy loss can lie far higher. Over 8 eV ε₁ often grazes zero, so the plasmon can be many eV wide, and another zero could have counted. Its energy hasn't been tested against measurement."], "structure": {"cell": {"a": 5.571, "c": 8.706}, "sites": [["Ca", "4f", "1/3", "2/3", 0.0537], ["Ir", "2a", 0, 0, 0], ["Al", "6h", 0.841, 0.682, 0.25]], "relaxed_in": "r²SCAN", "starting_structure": "a calculated one from the Open Quantum Materials Database"}, "values": {"unscreened_plasma_energy_of_free_electrons_eV": 3.32, "least_unscreened_plasma_energy_over_polarisations_eV": 3.17, "polarisation_of_plasmon_and_onset": "none, as they are those of the mean ε", "lowest_plasmon_eV": 14.32, "interband_onset_eV": null, "reflectance_percent": {"450 nm": 54, "550 nm": 49, "633 nm": 53, "650 nm": 52}, "permittivity_at_633_nm": {"ε1": 3.5, "ε2": 21}, "dip_in_reflectance": {"wavelength_nm": 550, "reflectance_percent": 49}, "interband_ε2": {"0.5 eV": 46, "0.75 eV": 24, "1 eV": 20, "1.25 eV": 21, "1.5 eV": 20, "2 eV": 21, "3 eV": 12, "5 eV": 6.0}, "colour_CIELAB": {"L*": 76, "a*": 3, "b*": -3, "C*": 5}, "sunlight_absorbed_by_an_opaque_piece_percent": 47, "daylight_through_a_10_nm_film_percent": 25, "width_of_hyperbolic_range_eV": 0.0, "absorption_of_a_small_sphere_in_water_um2_per_um3": {"400 to 700 nm": 15, "700 to 1350 nm": 5.9}, "mean_interband_ε2_from_800_to_2500_nm": 24}, "ground_state": {"method": "r²SCAN", "program": "dft", "energy_above_hull_meV_per_atom": 0, "magnetic_order": "none"}, "notes_on_the_results": {"notes": ["The free electrons' plasma energy is 3.32 eV (3.4 across c and 3.2 along c). The mean ε₁ first rises through zero at 0.90 eV, but with an ε₂ of 22 that is too damped to count as a plasmon. The lowest zero that is sharp, or has little loss, is the plasmon at 14.32 eV.", "The mean ε₂ of the transitions between bands is already over 1 at 0.3 eV, the lowest energy that is looked at, so no onset is given. A clear window, in which it stays under 1 just above the plasmon, is looked for only where the plasmon lies under 5 eV.", "At 633 nm, by axis, ε is 6.2 + 22i across c and −2.0 + 19i along c. Depending on the polarisation, it reflects 51% across c and 55% along c, a contrast of 4 points.", "The absorption of a small sphere of it in water has no strong, clear peak between 0.5 and 5 eV, but rises to 85 μm² per μm³ by 5 eV. The sphere's plasmon needs ε₁ near −3.5 and a small ε₂.", "From 1.73 eV to 2.13 eV, ε₁ is negative for one polarisation and positive for another, and that is the widest of several such stretches. But to count as hyperbolic it has to be larger in size than ε₂ in both, and no such range is 0.05 eV wide. Within that stretch it comes nearest at 1.84 eV, where ε is 8.3 + 18i across c and −2.8 + 22i along c."]}, "run_times": {"this_property": ["r²SCAN single point with independent-particle optics (12 atoms, 320 k-points, 98 empty bands, k·p interpolation between the k-points): 13 min on 4 vCPUs (AMD EPYC)."]}}